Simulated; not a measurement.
{"formula": "AuSO4", "space_group": "P-1", "property": "refractive index and optical absorption", "method": {"name": "r²SCAN+rVV10 by independent particles, moved to HSE06's gap, without excitons, local fields, phonons or spin–orbit coupling", "program": "dft", "known_error": "In our tests on 54 crystals with direct gaps over 1.2 eV, it missed the refractive index measured below the gap by 3% on average, while Abbe numbers were about a quarter too high, and absorption near the edge was often only half the measured."}, "notes": ["Coordinates of k are in the reciprocal axes of the conventional cell."], "caution": "Some of these results are doubtful; see the notes after them.", "values": {"refractive_index_at_long_wavelengths": 2.35, "electronic_permittivity": 5.76, "refractive_index_at_589_nm": 2.17, "refractive_index_at_589_nm_by_polarisation": {"at 49° from c": 1.7, "at 29° from b": 2.05, "at 53° from a": 2.74}, "birefringence_at_long_wavelengths": 1.146, "birefringence_at_589_nm": 1.042, "abbe_number": null, "onset_of_direct_absorption_at_1_per_μm_eV": 1.21, "onset_above_band_gap_eV": 0.01, "onset_of_direct_absorption_at_10_per_μm_eV": 1.25, "direct_absorption_at_589_nm_per_μm": 13, "efficiency_of_an_ideal_solar_cell_0.5_μm_thick_by_direct_absorption_percent": 26.6}, "structure": {"cell": {"a": 4.756, "b": 4.938, "c": 8.266, "alpha": 72.98, "beta": 73.05, "gamma": 68.97}, "sites": [["Au", "1a", 0, 0, 0], ["Au", "1h", 0.5, 0.5, 0.5], ["S", "2i", 0.1636, 0.4146, 0.2627], ["O", "2i", 0.1271, 0.736, 0.2266], ["O", "2i", 0.1486, 0.6412, 0.6918], ["O", "2i", 0.2821, 0.2832, 0.431], ["O", "2i", 0.3495, 0.2614, 0.1277]], "relaxed_in": "r²SCAN+rVV10", "starting_structure": "a calculated one from the Alexandria database"}, "ground_state": {"method": "r²SCAN+rVV10", "program": "dft", "energy_above_hull_meV_per_atom": 61, "magnetic_order": "none"}, "notes_on_the_results": {"notes": ["Every transition is moved up by 0.70 eV, which makes the least direct gap 1.21 eV, as in HSE06. That is also its band gap, to within 0.02 eV.", "The transition across r²SCAN+rVV10's least direct gap, at the zone-boundary point k = (0.5, 0, 0), is weak: its Kane energy 2|p|²/m is 0.18 eV, as a mean over polarisations. No transition at that point up to 3.0 eV higher has a mean Kane energy of 1 eV. But absorption is strong just above that gap, so the transition across the least direct gap doesn't describe the edge.", "The polarisations' onsets lie close together: their spread, from where one reaches 1 per μm to where all do, is 0.06 eV.", "Up to 8 eV, the mean ε₂, smoothed by 0.1 eV, has peaks of 8.8 at 1.5 eV, 2.7 at 2.2 eV, 4.7 at 3.8 eV and 1.2 at 5.6 eV.", "Light of 589 nm lies above the direct gap, so the index there is the real part of a complex one, which we haven't tested and which can change fast with the wavelength. The mean index doesn't rise from 656 nm to 486, where it is 1.52 and 1.46, so it has no Abbe number.", "The mean indices, the absorption, its onsets and the efficiency are from n and k averaged over the three principal polarisations, whose permittivities are the eigenvalues of the complex tensor. The electronic permittivity is the mean of those eigenvalues in the static limit, and so needn't be the mean index squared. At 589 nm the three polarisations have indices of 1.71, 2.04 and 2.75, and coefficients 4πk/λ of 3.2, 3.5 and 33 per μm. Where the polarisations differ much, a real film or powder can be far from their mean, depending on its grains' size and orientation.", "Sunlight (AM1.5G) offers 40.1 mA/cm² above the band gap of 1.20 eV, of which a film 500 nm thick on a mirror, with no reflection at its front, absorbs 32.1. With only the radiative loss of a perfect absorber with that gap, a film's efficiency would be 26.6%. That is as uncertain as the absorption near the edge.", "At photon energies where a polarisation has a negative ε₁ and an ε₂ under 0.05, it reflects light and hardly absorbs it, so its k counts as zero in the absorption, the onsets and the efficiency. That holds for a uniform film, and for these smeared lines, which have no far tails. Lines with tails could absorb much of that light, and so could a film of very fine grains, unless all three ε₁ are negative. Counting that k would raise the efficiency from 26.6 to 28.4%.", "The shift exceeds the gap that it corrects, so the strength of the absorption near the edge is uncertain. Local fields would lower the index and the absorption most for light polarised perpendicular to its layers. In our tests on four layered semiconductors, that index less the one within the layers was 0.2 to 0.6 too high, so a large birefringence may be half the real one, and a small one many times too small or of the wrong sign. If p, d or f levels of Au form a band edge, spin–orbit coupling mixes them, which can brighten a weak or forbidden transition, though not one that parity forbids.", "Spin–orbit coupling, which is left out, narrows the least direct gap by 0.11 eV, and may move the onsets by as much.", "The onsets share the error of HSE06's gap. In our one test on a compound with trivalent Cu, Ag or Au, the mixed-valent AgO, HSE06's gap was a few tenths of an eV narrower than the measured one. But that measurement is probably of its wider, direct gap, so the test may show no error. HSE06 often overstates other metals' gaps between d levels.", "The remaining notes are on the crystal's structure and ground state.", "The crystal lies 61 meV per atom above another structure of this formula, a measured one (COD 1510264) in space group Pbca.", "In r²SCAN+rVV10, a gap as narrow as this crystal's is often half the real one, or less."]}, "run_times": {"this_property": ["HSE06 single point with band energies (12 atoms, 90 k-points, bands at 9 k-points): 25 s on 16 vCPUs (AMD EPYC).", "r²SCAN+rVV10 single point with independent-particle optics (12 atoms, 224 k-points, 86 bands, k·p interpolation between the k-points): 28 s on 16 vCPUs (AMD EPYC).", "r²SCAN+rVV10 single point with independent-particle optics (12 atoms, 224 k-points, 1 k-point for the optics, 16 empty bands): 20 s on 16 vCPUs (AMD EPYC).", "Together these used 19 vCPU-minutes."]}}